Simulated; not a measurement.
{"formula": "MgGa2SnN4", "space_group": "I-42m", "property": "Bader charges", "method": {"name": "r²SCAN, with Bader's analysis of the density", "program": "our DFT code", "known_error": "In our tests on over 100 crystals, our DFT code's and VASP's mean charges of an element differed by 0.01 e in the median, and by about 0.3 e at most, in perchlorates, where our DFT code's match a calculation with all the electrons."}, "notes": ["A Bader charge is not an oxidation state: in a salt it's usually smaller, and in an alloy it also counts how the atoms share the space.", "Our own script averages the atoms' charges, and gives any maximum of the density on a bond between two like atoms of a non-metal or metalloid to those atoms.", "The values leave out spin–orbit coupling.", "The remaining notes are on the crystal's structure and ground state.", "The gap in r²SCAN is typically 20 to 30% too narrow, by our tests."], "structure": {"cell": {"a": 4.643, "c": 9.332}, "sites": [["Mg", "2a", 0, 0, 0], ["Ga", "4d", 0, 0.5, 0.25], ["Sn", "2b", 0, 0, 0.5], ["N", "8i", 0.2499, 0.2499, 0.1336]], "relaxed_in": "r²SCAN", "starting_structure": "a calculated one from the Alexandria database"}, "values": {"mean_charges_e": {"Mg": 1.69, "Ga": 1.63, "Sn": 1.97, "N": -1.73}, "mean_basin_volumes_Å3": {"Mg": 5.1, "Ga": 9.7, "Sn": 13.9, "N": 15.5}}, "ground_state": {"method": "r²SCAN", "program": "our DFT code", "energy_above_hull_meV_per_atom": 44, "magnetic_order": "none"}, "run_times": {"this_property": ["Our DFT code, r²SCAN single point with Bader charges (8 atoms, 400 k-points): 11 s on 4 vCPUs (AMD EPYC)."]}}